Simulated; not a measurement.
{"formula": "Na5Ce3Te8", "space_group": "R-3m", "property": "a calculation that gave no result", "of": {"calculation": "harmonic phonons", "settings": {"functional": "r2SCAN", "listed": true}}, "method": {"name": "harmonic phonons, for the crystal as relaxed in r²SCAN+rVV10", "program": "dft"}, "notes": ["The remaining notes are on the crystal's structure and ground state.", "r²SCAN leaves the 4f electron of trivalent Ce at the Fermi level, which can make an insulator a metal. A partly filled 4f shell has several states in r²SCAN, and a calculation can end in one that is up to 0.1 eV per atom above the lowest.", "r²SCAN+rVV10 can give a metal moments that are too large, or that the real one lacks, and can choose the wrong order."], "caution": "The crystal's structure or ground state is in some doubt; see the notes after the results.", "structure": {"cell": {"a": 9.029, "c": 21.942}, "sites": [["Na", "3a", 0, 0, 0], ["Na", "3b", 0, 0, 0.5], ["Na", "9d", 0.5, 0, 0.5], ["Ce", "9e", 0.5, 0, 0], ["Te", "6c", 0, 0, 0.2525], ["Te", "18h", 0.1622, 0.8378, 0.5878]], "relaxed_in": "r²SCAN+rVV10", "starting_structure": "a calculated one from the Alexandria database"}, "ground_state": {"method": "r²SCAN+rVV10", "program": "dft", "energy_above_hull_meV_per_atom": 41, "magnetic_order": "antiferromagnetic"}, "notes_on_the_results": {"notes": ["It was stopped before it finished.", "The remaining notes are on the crystal's structure and ground state.", "In its magnetic order, a distortion shifts atoms by up to 0.03 Å, which is averaged out in the structure that is given."]}, "run_times": {"this_calculation": ["r²SCAN+rVV10 single point, with its SCF unconverged, 69 runs (spin-polarised): from 29 min (32 atoms, 48 k-points) to 4.9 h (64 atoms, 24 k-points) on 16 vCPUs, summing to 140 h.", "r²SCAN+rVV10 single point, with its SCF unconverged, 21 runs (64 atoms, 24 k-points, spin-polarised): 90 min to 2.7 h each on 32 vCPUs (Intel Xeon), summing to 44 h.", "r²SCAN+rVV10 single point, 22 runs (spin-polarised): from 26 min (32 atoms, 48 k-points) to 3.0 h (64 atoms, 24 k-points) on 16 vCPUs, summing to 32 h.", "r²SCAN+rVV10 single point (32 atoms, 48 k-points, spin-polarised): 31 min on 32 vCPUs (Intel Xeon).", "Together these used 4149 vCPU-hours."]}}